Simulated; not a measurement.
{"formula": "SrCeTcN4", "space_group": "P2_1/m", "property": "relaxed structure and formation energy", "method": {"name": "r²SCAN", "program": "dft", "known_error": "On compounds other than oxides and halides in our tests, it missed measured formation enthalpies by 0.06 eV per atom and volumes by 1.6% on average. Its competing phases and elements may have used any of our builds. Put on one zero, their energies agreed within 0.13 meV per atom in nine of ten, but about one magnetic run in fifty ended in another state."}, "notes": ["A learned potential took the relaxation's first steps, and DFT finished it. No distortion of lower symmetry was looked for, except any that an order of spins or orbitals brings, so the crystal may be unstable against one.", "The hull is built from a list of measured and predicted phases of these elements, in the same method. Most of those were relaxed by a learned potential and then loosely by DFT, which in a few left the potential's cell as it was.", "In our tests the cohesive energies of 22 transition metals missed by 0.4 eV per atom on average, and a compound carries its elements' errors in proportion.", "The density takes Tc's mass number as 98.", "A label such as N1 counts that element's sites, in the structure's order.", "The formation energy is relative to fcc Sr (ferromagnetic in r²SCAN, unlike the real metal; the moments lower that metal by about 8 meV per Sr atom), fcc Ce, hcp Tc and N₂ molecules.", "Our list of phases has no other structure of this formula, so none was compared.", "r²SCAN leaves the 4f electron of trivalent Ce at the Fermi level, which can make an insulator a metal. A partly filled 4f shell has several states in r²SCAN, and a calculation can end in one that is up to 0.1 eV per atom above the lowest.", "Technetium has no stable isotope, so this crystal is radioactive.", "Beside the open 4f shell of trivalent Ce, Eu or Yb, the gap in r²SCAN usually opens at the 4f levels, and was 4 to 8 times too narrow in our tests on five oxides.", "r²SCAN can choose the wrong magnetic order, or give one to a crystal that really has none.", "The moment on Ce is the spin alone, without the orbital moment, which opposes the spin and is usually larger."], "caution": "Some of these results are doubtful; see the notes after them.", "structure": {"cell": {"a": 6.051, "b": 5.773, "c": 7.078, "beta": 106.69}, "sites": [["Sr", "2e", 0.2148, 0.25, 0.4259], ["Ce", "2e", 0.2864, 0.25, 0.9452], ["Tc", "2e", 0.7462, 0.25, 0.8145], ["N", "2e", 0.9264, 0.25, 0.0619], ["N", "2e", 0.936, 0.25, 0.6582], ["N", "4f", 0.4486, 0.5049, 0.2222]], "relaxed_in": "r²SCAN", "before_relaxation": {"source": "a calculated one from the Alexandria database", "space_group": "P2_1/m", "cell": {"a": 6.053, "b": 5.781, "c": 7.098, "beta": 106.35}, "sites": [["Sr", "2e", 0.2135, 0.25, 0.4241], ["Ce", "2e", 0.2893, 0.25, 0.9467], ["Tc", "2e", 0.7506, 0.25, 0.8193], ["N", "2e", 0.938, 0.25, 0.0668], ["N", "2e", 0.9438, 0.25, 0.6615], ["N", "4f", 0.4529, 0.5042, 0.213]]}}, "values": {"formation_energy_eV_per_atom": -0.952, "energy_above_hull_meV_per_atom": 37, "cohesive_energy_eV_per_atom": 5.41, "band_gap_eV": 0.15, "gap_is_direct": false, "least_direct_gap_eV": 0.29, "density_g_per_cm3": 5.35, "volume_Å3_per_atom": 16.92, "magnetic_order": "antiferromagnetic", "kind_of_order_is_decided_in_this_method": false, "net_moment_μB_per_formula_unit": 0.0, "dimensions_of_bonding": 3, "is_polar": false, "nearest_neighbours_Å": {"Tc–N": 1.78, "Ce–N": 2.42, "Sr–N": 2.67}, "neighbours": {"Sr": "8 N at 2.67 to 3.07 Å", "Ce": "8 N (6 at 2.42 to 2.66 and 2 at 3.16 Å), 4 Tc (1 at 3.13, 1 at 3.17 and 2 at 3.38 Å), 2 Sr at 3.55 and 3.57 Å and 2 Ce at 3.80 Å [1 more N at 3.72 Å]", "Tc": "4 N (1 at 1.78 and 3 at 1.81 Å), 4 Ce (1 at 3.13, 1 at 3.17 and 2 at 3.38 Å) and 2 Sr at 3.39 Å [TcN₄ tetrahedron, angles 103 to 114°]", "N1": "1 Tc at 1.78 Å, 3 Ce (1 at 2.54 and 2 at 3.16 Å) and 1 Sr at 2.67 Å", "N2": "1 Tc at 1.81 Å, 1 Ce at 2.48 Å and 3 Sr (1 at 2.67 and 2 at 3.03 Å)", "N3": "1 Tc at 1.81 Å, 2 Ce at 2.42 and 2.66 Å and 2 Sr at 2.72 and 3.07 Å"}, "lowest_mixture_of_other_formulas": [{"formula": "Ce3TcN6", "space_group": "Cmc2_1", "share_of_atoms": 0.476, "formation_energy_eV_per_atom": -1.249, "structure_is_from": "Alexandria"}, {"formula": "Sr5Tc2N7", "space_group": "P-1", "share_of_atoms": 0.333, "formation_energy_eV_per_atom": -0.889, "structure_is_by_analogy": true}, {"formula": "SrTc2N4", "space_group": "Cmm2", "share_of_atoms": 0.167, "formation_energy_eV_per_atom": -0.584, "structure_is_from": "our own calculations"}, {"formula": "N2", "space_group": "Pa-3", "share_of_atoms": 0.024, "formation_energy_eV_per_atom": -0.016, "structure_is_from": "the Materials Project"}], "energy_above_that_mixture_meV_per_atom": 37}, "notes_on_the_results": {"notes": ["Through its 8 N, Sr shares faces with 2 Ce, edges with 4 Sr, 2 Ce and 3 Tc, and corners with 2 Sr, 4 Ce and 2 Tc. Through its 8 N, Ce shares faces with 2 Sr, edges with 2 Sr, 4 Ce and 4 Tc, and corners with 4 Sr and 2 Ce. Through its 4 N, Tc shares edges with 3 Sr and 4 Ce, and corners with 2 Sr.", "The magnetic order is undecided, since the states that were compared may fill their orbitals differently.", "The band gap is indirect, from the zone-boundary point k = (0.5, 0.5, −0.5) to Γ. The least direct gap lies at Γ. Here k is in the reciprocal axes of the conventional cell."]}, "run_times": {"relaxation_and_ground_state": ["The learned potential PET-MAD, first guess at the structure, which DFT may not use (14 atoms): 15 s on 4 vCPUs (AMD EPYC).", "r²SCAN single point (14 atoms, 40 k-points, spin-polarised): 97 s on 4 vCPUs (Intel Xeon).", "r²SCAN single point, 16 runs (spin-polarised): from 14 s to 4.3 min (both of those: 14 atoms, 150 k-points, light settings) on 16 vCPUs, summing to 22 min.", "r²SCAN relaxation, 3 runs (14 atoms, spin-polarised): from 4.7 min (90 k-points, 8 steps) to 11 min (392 k-points, 8 steps) on 16 vCPUs (Intel Xeon), summing to 21 min.", "r²SCAN single point (14 atoms, 150 k-points, light settings): 25 s on 4 vCPUs (Intel Xeon).", "r²SCAN single point, 4 runs (28 atoms, spin-polarised, light settings): from 54 s (75 k-points) to 4.4 min (80 k-points) on 16 vCPUs (Intel Xeon), summing to 9.4 min.", "r²SCAN relaxation (14 atoms, 160 k-points, 7 steps): 29 s on 16 vCPUs (Intel Xeon).", "r²SCAN single point with band energies, 2 runs (14 atoms, 160 k-points, spin-polarised): 3.0 min (bands at 10 k-points) and 4.2 min (bands at 180 k-points) on 16 vCPUs (Intel Xeon).", "Together these used 16 vCPU-hours."]}}